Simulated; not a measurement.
{"material": "amorphous Si₂₅Ge₂₂Te₅₃", "family": "infrared chalcogenide glasses", "design": {"base": "Te", "second": "Ge", "second_percent": 22, "third": "Si", "third_percent": 25, "fourth": null, "fourth_percent": 0}, "nominal_atomic_percent": {"Ge": 22.0, "Si": 25.0, "Te": 53.0}, "method": "One cell of this glass, which learned potentials quenched from the melt and DFT then relaxed. One cell's values scatter about the glass's. The melts were cooled under a load, which was chosen to bring six trial glasses near their measured densities. So fast a quench leaves more disorder than a real glass has, and the composition may really crystallise or unmix. VASP then calculated the cells in r²SCAN+rVV10 at one k-point, without spin. A cell counts as relaxed if no force is over 0.15 eV/Å. A learned potential proposes how the ions follow a strain or a field, and directions in which it slides are pinned. That can leave one cell's modulus a fifth too high. The moduli are Voigt's averages, an upper bound. Neighbours are counted within 0.4 Å of the sum of their covalent radii but not across four-membered rings, and their means are over the atoms. The mean bond length averages each kind of bond's median. The formation energy is from the elements' crystals and molecules, whose runs had their own cutoff and k-meshes, with no correction. The electrons' responses are plain r²SCAN's. The spectrum is of independent electrons on a finer mesh, with the empty bands raised by HSE06's shift. Tauc's line is fitted where α is 100,000 to 400,000 per cm. The index is at 1550 nm, from that spectrum alone. The index leaves out the defects' absorption, below the Tauc gap or under 0.25 eV in r²SCAN. A nearly gapless cell's index can be a fifth from the others'.", "check_against_measurements": {"summary": "Against measurements on chalcogenide films and glasses, this method's mean error, and its root-mean-square error in a change, were: density 3% low and 4% (32 cases, and 1 with no value); Young's modulus 14% low and 20% (32 cases); index 7% high and 11% (18 cases); dielectric constant κ 4% high and 24% (8 cases, and 2 with no value); Tauc gap 22% low and 29% (27 cases). Over amorphous materials of all sorts, they were 1% high and 2% for 50 bond lengths, and 1% high and 13% for 53 coordination numbers. Between like materials the Tauc gap did no better than predicting no change. There were too few cases to judge dielectric constant κ. No formation energy or thermal conductivity was compared.", "properties": {"density": {"bar": "met", "least_change_taken_as_resolved": "10%"}, "Young's modulus": {"bar": "missed, with an error in a change of 20%, against a bar of 13% and 44% for predicting no change", "least_change_taken_as_resolved": "22%"}, "refractive index": {"bar": "missed, with an error in a change of 11%, against a bar of 3.5% and 22% for predicting no change", "least_change_taken_as_resolved": "13%"}, "mean bond length": {"bar": "missed, with an error in a change of 2.7% among films, against a bar of 2% and 22% for predicting no change", "least_change_taken_as_resolved": "4%"}, "mean coordination number": {"bar": "missed, with an error in a change of 13% (15% among films), against a bar of 10% and 69% for predicting no change", "least_change_taken_as_resolved": "17%"}}, "failed": {"Tauc gap, between like materials": "an error in a change of 29%, against a bar of 9% and 24% for predicting no change"}}, "atoms_in_the_cell": {"Ge": 22, "Si": 25, "Te": 53}, "density_g_per_cm3": 4.67, "youngs_modulus_gpa": 28.049, "mean_coordination": 2.94, "mean_bond_length_angstrom": 2.565, "formation_energy_ev_per_atom": 0.054, "refractive_index": 3.516, "tauc_gap_ev": 0.882, "bulk_modulus_gpa": 18.789, "shear_modulus_gpa": 11.209, "hse06_gap_between_levels_at_gamma_ev": 1.041, "failures": ["It gave no response to a field. The electrons didn't reach self-consistency."], "structure_from_the_learned_potential": {"cubic_cell_side_angstrom": 14.725, "positions_angstrom": {"Ge": [[11.142, 9.034, 7.964], [1.527, 11.753, 0.946], [2.925, 13.908, 4.45], [8.363, 5.193, 12.262], [10.749, 14.555, 9.11], [8.174, 14.162, 2.345], [4.341, 4.642, 0.644], [4.766, 7.994, 14.56], [2.83, 1.633, 5.11], [10.006, 0.06, 6.664], [2.87, 7.584, 11.228], [4.747, 2.738, 6.277], [4.136, 2.715, 8.659], [4.029, 11.525, 13.403], [1.786, 5.798, 3.582], [8.038, 14.179, 12.858], [10.906, 13.071, 11.054], [6.933, 4.463, 0.776], [0.161, 13.223, 9.226], [4.141, 0.16, 8.751], [14.025, 6.688, 10.617], [1.735, 3.589, 9.224]], "Si": [[3.426, 9.404, 6.387], [2.391, 7.586, 7.498], [0.491, 0.896, 0.594], [4.039, 14.29, 2.297], [11.058, 12.472, 4.126], [14.236, 5.732, 2.626], [9.813, 7.056, 8.266], [7.002, 5.439, 6.852], [13.549, 3.754, 1.567], [11.018, 10.259, 4.929], [10.896, 5.287, 9.364], [9.818, 3.341, 8.597], [10.889, 12.798, 0.04], [6.26, 7.356, 7.956], [3.149, 11.503, 7.499], [12.411, 11.28, 11.542], [3.043, 7.735, 2.726], [1.799, 0.186, 8.953], [9.985, 5.508, 1.542], [13.753, 0.014, 2.181], [5.129, 13.212, 10.157], [11.597, 13.67, 2.115], [2.804, 0.858, 0.775], [11.383, 7.078, 2.585], [7.547, 3.454, 8.03]], "Te": [[2.189, 8.268, 0.39], [7.109, 1.638, 6.312], [4.25, 11.893, 1.439], [1.6, 13.86, 13.855], [9.446, 10.69, 6.904], [0.726, 12.044, 6.959], [1.514, 5.331, 11.557], [5.267, 13.847, 12.606], [11.411, 3.926, 0.253], [0.153, 11.642, 11.305], [6.021, 9.788, 13.201], [4.118, 6.41, 8.992], [6.206, 3.236, 10.15], [4.002, 2.412, 13.949], [10.182, 1.027, 2.342], [13.206, 0.456, 9.6], [0.86, 8.592, 9.217], [9.866, 9.048, 3.001], [13.452, 2.116, 3.54], [0.898, 1.604, 6.977], [5.91, 9.077, 6.109], [2.145, 9.618, 4.2], [6.128, 1.001, 2.434], [11.962, 10.638, 13.991], [12.345, 13.798, 5.788], [13.255, 5.145, 8.528], [8.341, 6.666, 14.664], [13.45, 7.699, 1.236], [9.849, 1.788, 10.582], [1.76, 1.592, 11.018], [5.541, 7.691, 2.346], [4.952, 13.263, 6.748], [2.612, 3.333, 3.042], [11.592, 9.133, 10.532], [12.43, 5.683, 4.422], [11.095, 2.513, 6.638], [1.192, 5.838, 6.129], [7.922, 8.01, 9.714], [14.661, 2.986, 14.134], [5.195, 5.048, 5.151], [8.477, 12.538, 4.34], [8.312, 12.445, 0.283], [11.075, 5.423, 11.833], [3.611, 11.17, 9.984], [0.559, 13.037, 3.231], [8.105, 2.907, 13.755], [9.137, 6.397, 5.92], [11.351, 14.636, 13.14], [8.347, 4.353, 3.048], [5.005, 5.944, 13.018], [8.584, 11.846, 11.472], [12.965, 9.171, 6.111], [7.311, 12.692, 9.014]]}}, "structure_relaxed_by_dft": {"cubic_cell_side_angstrom": 14.771, "positions_angstrom": {"Ge": [[11.224, 9.057, 8.023], [1.543, 11.806, 0.994], [2.966, 14.005, 4.488], [8.364, 5.109, 12.32], [10.735, 14.598, 9.03], [8.201, 14.209, 2.276], [4.302, 4.598, 0.699], [4.801, 7.988, 14.613], [2.807, 1.674, 5.158], [10.05, 0.181, 6.533], [2.814, 7.681, 11.287], [4.773, 2.721, 6.296], [4.151, 2.768, 8.674], [4.007, 11.481, 13.463], [1.801, 5.81, 3.638], [8.071, 14.268, 12.827], [10.94, 13.167, 11.052], [6.935, 4.409, 0.864], [0.145, 13.289, 9.195], [4.145, 0.173, 8.719], [14.043, 6.729, 10.729], [1.758, 3.621, 9.247]], "Si": [[3.441, 9.391, 6.424], [2.413, 7.578, 7.578], [0.473, 0.892, 0.613], [4.037, 14.369, 2.313], [11.118, 12.518, 4.096], [14.308, 5.748, 2.676], [9.833, 7.11, 8.314], [7.03, 5.407, 6.897], [13.624, 3.78, 1.577], [11.085, 10.32, 4.919], [10.886, 5.353, 9.414], [9.879, 3.397, 8.589], [10.942, 12.864, 0.019], [6.276, 7.335, 7.976], [3.153, 11.508, 7.489], [12.447, 11.376, 11.565], [3.054, 7.751, 2.758], [1.799, 0.207, 8.948], [10.002, 5.534, 1.586], [13.795, 0.008, 2.216], [5.124, 13.245, 10.129], [11.648, 13.695, 2.101], [2.78, 0.82, 0.762], [11.384, 7.104, 2.641], [7.602, 3.42, 8.042]], "Te": [[2.241, 8.359, 0.421], [7.142, 1.591, 6.327], [4.288, 11.962, 1.466], [1.556, 13.899, 13.875], [9.56, 10.728, 6.935], [0.718, 12.037, 6.962], [1.532, 5.371, 11.599], [5.248, 13.784, 12.606], [11.483, 4.0, 0.282], [0.157, 11.689, 11.282], [6.051, 9.787, 13.262], [4.157, 6.446, 9.108], [6.278, 3.123, 10.176], [3.992, 2.39, 14.016], [10.224, 1.019, 2.303], [13.235, 0.464, 9.583], [0.846, 8.594, 9.293], [9.857, 9.055, 3.068], [13.457, 2.124, 3.546], [0.831, 1.645, 6.995], [5.907, 9.015, 6.09], [2.172, 9.648, 4.231], [6.154, 1.009, 2.46], [12.123, 10.763, 14.042], [12.401, 13.87, 5.758], [13.248, 5.332, 8.55], [8.316, 6.61, 14.721], [13.481, 7.745, 1.354], [9.957, 1.829, 10.563], [1.792, 1.58, 11.052], [5.557, 7.682, 2.36], [4.984, 13.241, 6.728], [2.587, 3.323, 3.067], [11.6, 9.196, 10.613], [12.462, 5.664, 4.45], [11.248, 2.573, 6.676], [1.221, 5.821, 6.214], [7.923, 8.106, 9.698], [14.67, 2.966, 14.165], [5.25, 5.024, 5.162], [8.521, 12.562, 4.253], [8.319, 12.512, 0.211], [11.082, 5.449, 11.891], [3.668, 11.146, 9.95], [0.57, 13.089, 3.311], [8.104, 2.849, 13.864], [9.148, 6.449, 5.965], [11.284, 14.742, 13.175], [8.419, 4.338, 3.124], [5.004, 5.892, 13.132], [8.615, 11.92, 11.435], [13.003, 9.181, 6.115], [7.274, 12.756, 8.928]]}}, "run_times": ["melt and quench on a learned NEP in LAMMPS, and an anneal on PET-MAD-S 1.6, 6 runs (100 atoms): 758 to 1,034 s each on 4 vCPUs (AMD EPYC).", "r²SCAN+rVV10 relaxation in VASP, 6 runs (100 atoms): 393 to 938 s each on 16 vCPUs (AMD EPYC, Intel Xeon).", "r²SCAN response to a field in VASP, 2 runs (100 atoms): 2,132 to 3,382 s each on 16 vCPUs (AMD EPYC).", "r²SCAN+rVV10 force constants in VASP, 2 runs (100 atoms): 557 to 637 s each on 16 vCPUs (AMD EPYC, Intel Xeon).", "r²SCAN+rVV10 elastic constants in VASP, 6 runs (100 atoms): 707 to 1,062 s each on 16 vCPUs (AMD EPYC, Intel Xeon).", "HSE06 levels in VASP, 4 runs (100 atoms): 161 to 213 s each on 16 vCPUs (AMD EPYC).", "r²SCAN optical spectrum in VASP, 4 runs (100 atoms): 385 to 815 s each on 16 vCPUs (AMD EPYC, Intel Xeon).", "r²SCAN response to a field in VASP, with no result, 2 runs: 88 to 6,225 s each on 16 vCPUs (AMD EPYC)."]}